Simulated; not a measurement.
{"formula": "InGa3Sb4", "space_group": "P-43m", "property": "phonon-limited carrier mobility", "of": {"carriers": "electrons"}, "method": {"name": "An attempt at the Boltzmann equation with all phonons and electron–phonon matrix elements in PBEsol at the structure given", "program": "ABINIT 10.8.3"}, "notes": ["The remaining notes are on the crystal's structure and ground state.", "With spin–orbit coupling a gap in r²SCAN+rVV10 is usually too narrow, so it needn't be nearer the real one than the gap without."], "caution": "Some of these results are doubtful; see the notes after them.", "values": {"drift_mobility_300K_cm2_per_V_s": null}, "structure": {"cell": {"a": 6.211}, "sites": [["In", "1a", 0, 0, 0], ["Ga", "3c", 0, 0.5, 0.5], ["Sb", "4e", 0.2583, 0.2583, 0.2583]], "relaxed_in": "r²SCAN+rVV10", "starting_structure": "an ordered model of a disordered alloy, made by putting other elements into a structure from the Materials Project or the Crystallography Open Database and relaxing it with the learned potential PET-OMat"}, "ground_state": {"method": "r²SCAN+rVV10", "program": "our DFT code", "energy_above_hull_meV_per_atom": 14, "magnetic_order": "none"}, "notes_on_the_results": {"notes": ["No value is given, since we calculate the scattering in PBEsol, in which this crystal's valence and conduction bands overlap or lie under 0.1 eV apart, or else meet once spin–orbit coupling is added.", "The remaining notes are on the crystal's structure and ground state.", "In r²SCAN+rVV10, a gap as narrow as this crystal's is often half the real one, or less."], "on_the_method": {"known_error": "It leaves out defects, dopants, polarons and two-phonon scattering, and our tests, in which ten mobilities came out 0.7 to 3.2 times those measured, had no run that failed a check, as this one did."}}, "run_times": {"this_property": ["ABINIT, PBEsol search for band valleys with its ground state (8 atoms): 3.3 min on 32 vCPUs (Intel Xeon)."]}}